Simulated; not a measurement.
{"formula": "Sr2MgZrS5", "space_group": "Cmc2_1", "property": "dielectric response", "method": {"name": "r²SCAN perturbation theory, at 0 K", "program": "dft"}, "notes": ["The indices and the reflectance, at normal incidence, hold well below the gap and above the vibrations, and the polarisability is by Clausius and Mossotti's relation. A single permittivity is a mean over directions, and the single index and the reflectance follow from the mean electronic permittivity. The principal indices are listed lowest first, and the birefringence is their spread.", "Tensors have x along a and y in the plane of a and b, and a Born tensor is that of the atom at its site's listed position, with a row for each direction of the field. An element's sites are numbered in the structure's order.", "The listed frequencies are harmonic, at Γ and transverse, with each degenerate set given once. Stability away from Γ wasn't calculated.", "The static permittivity is for a cell that keeps its shape, so it leaves out any part from a piezoelectric strain.", "The remaining notes are on the crystal's structure and ground state.", "The gap in r²SCAN is typically 20 to 30% too narrow, by our tests."], "caution": "Some of these results are doubtful; see the notes after them.", "values": {"static_permittivity": 27.6, "electronic_permittivity": 5.6, "ionic_permittivity": 22.0, "refractive_index": 2.37, "principal_refractive_indices": [2.229, 2.408, 2.456], "birefringence": 0.227, "reflectance_below_the_gap": 0.165, "electronic_polarisability_Å3_per_formula_unit": 30.9, "static_permittivity_tensor": [[50.0, 0, 0], [0, 17.5, 0], [0, 0, 15.2]], "electronic_permittivity_tensor": [[6.03, 0, 0], [0, 5.8, 0], [0, 0, 4.97]], "born_charges_e": [{"site": "Sr1", "mean": 2.64, "tensor": [[2.28, 0, 0], [0, 3.09, 0.54], [0, 0.36, 2.54]]}, {"site": "Sr2", "mean": 2.52, "tensor": [[2.38, 0, 0], [0, 2.31, -0.33], [0, -0.07, 2.86]]}, {"site": "Mg", "mean": 1.98, "tensor": [[1.75, 0, 0], [0, 2.45, 0.45], [0, 0.34, 1.74]]}, {"site": "Zr", "mean": 5.13, "tensor": [[7.14, 0, 0], [0, 5.25, 0.38], [0, 0.26, 3.01]]}, {"site": "S1", "mean": -2.29, "tensor": [[-1.88, 0, 0], [0, -3.49, -0.1], [0, -0.19, -1.5]]}, {"site": "S2", "mean": -2.63, "tensor": [[-3.92, 0, 0], [0, -1.51, 0.12], [0, 0.03, -2.44]]}, {"site": "S3", "mean": -2.56, "tensor": [[-3.75, 0, 0], [0, -1.75, -0.07], [0, -0.04, -2.17]]}, {"site": "S4", "mean": -2.47, "tensor": [[-1.82, 0, 0], [0, -3.68, -0.07], [0, -0.24, -1.9]]}, {"site": "S5", "mean": -2.32, "tensor": [[-2.17, 0, 0], [0, -2.65, -0.13], [0, -0.02, -2.15]]}], "infrared_active_frequencies_cm-1": [49, 57, 68, 71, 80, 87, 99, 106, 108, 114, 117, 123, 125, 128, 146, 150, 158, 174, 181, 184, 193, 210, 214, 219, 221, 221, 226, 242, 243, 247, 255, 269, 271, 288, 294, 298, 307, 330, 330, 369, 405, 431], "permittivity_that_each_adds": [1.0, 7.1, 0.14, 0.09, 0.06, 0.0, 2.02, 3.0, 1.16, 0.07, 1.09, 0.0, 0.05, 0.04, 0.03, 1.78, 0.01, 0.23, 0.05, 0.28, 0.0, 0.0, 0.52, 0.15, 0.05, 1.82, 0.26, 0.11, 0.17, 0.12, 0.12, 0.01, 0.04, 0.04, 0.01, 0.01, 0.04, 0.01, 0.0, 0.11, 0.13, 0.01], "other_optical_frequencies_cm-1": [42, 63, 91, 108, 160, 184, 209, 217, 369], "highest_polar_longitudinal_frequency_cm-1": 433}, "structure": {"cell": {"a": 3.95, "b": 16.83, "c": 12.851}, "sites": [["Sr", "4a", 0, 0.0946, 0], ["Sr", "4a", 0, 0.1305, 0.3636], ["Mg", "4a", 0, 0.4486, 0.219], ["Zr", "4a", 0, 0.2196, 0.6451], ["S", "4a", 0, 0.0668, 0.6127], ["S", "4a", 0, 0.2731, 0.0075], ["S", "4a", 0, 0.3004, 0.2752], ["S", "4a", 0, 0.3667, 0.6712], ["S", "4a", 0, 0.4986, 0.8897]], "relaxed_in": "r²SCAN", "starting_structure": "a calculated one from the Alexandria database"}, "ground_state": {"method": "r²SCAN", "program": "dft", "energy_above_hull_meV_per_atom": 36, "magnetic_order": "none"}, "notes_on_the_results": {"notes": ["The k-mesh may be coarse for the vibrations. It wasn't refined further, since a small error in their forces would change the static permittivity by under 4%.", "Of the 22.0 that the ions add to the mean permittivity, 7.10 comes from the vibration at 57 cm⁻¹ (kinetic energy 72% Zr and 22% Sr), 3.00 from that at 106 cm⁻¹ (49% Sr, 33% S and 13% Mg) and 2.02 from that at 99 cm⁻¹ (70% Sr and 22% S). The lowest vibration that adds 0.1 or more is at 49 cm⁻¹ (34% Sr, 31% S and 28% Zr), and adds 1.00. The polar vibrations' mean frequency, weighted by what each adds and taken over inverse squares, is 80 cm⁻¹.", "The lowest optical vibration's kinetic energy is 66% Zr, 18% S and 14% Sr, and the highest one's 65% Mg and 34% S."], "on_the_method": {"known_error": "In our tests against measurements, in r²SCAN, electronic permittivities over 5, in transition metals' compounds, were typically 16% too high (12 crystals), and static ones from 20 to 40 were 16% off (20, mostly measured at room temperature)."}}, "run_times": {"this_property": ["r²SCAN DFPT Γ-point phonons, permittivity and Born charges with their ground state (18 atoms, 81 k-points, further k-points of its own for the field's response): 2.0 min on 16 vCPUs (AMD EPYC)."]}}